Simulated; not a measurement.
{"formula": "CuAgAu2", "space_group": "P4/mmm", "property": "phonon-limited electrical resistivity", "method": {"name": "Harmonic phonons and their coupling to the electrons by linear response in PBEsol, with spin–orbit coupling, and then the Boltzmann equation, whose result our own script scales to the converged plasma energy", "program": "dft", "known_error": "In our tests on 16 heavy metals it gave 0.6 to 1.3 times the measured resistivities, and typically 0.85 times."}, "notes": ["Cu and Ag are ordered here on sites with like surroundings, over which a real sample may mix them at random. The resistivity is the ordered model's. Scattering by disorder is left out, and can far outweigh the phonons', so the disordered alloy's may be many times higher.", "The mesh of phonons stands for a supercell 11 Å wide. The electrons' smearing of 0.4 eV, with which the phonons were calculated, can hide a weak charge-density wave. For the sums over the Fermi surface, the phonons and their coupling were interpolated onto a much denser mesh.", "The resistivity that is given without an axis is the inverse of the conductivity's mean over directions, the mean free path is a mean too, and the plasma energy a root mean square.", "In our tests on 19 superconductors, which were without spin–orbit coupling, λ in PBEsol missed the value inferred from experiment by a factor of 1.4 on average.", "It's in PBEsol since we don't run r²SCAN's linear response with spin–orbit coupling."], "caution": "Some of these results are doubtful; see the notes after them.", "structure": {"cell": {"a": 2.892, "c": 7.627}, "sites": [["Cu", "1a", 0, 0, 0], ["Ag", "1b", 0, 0, 0.5], ["Au", "2h", 0.5, 0.5, 0.2261]], "relaxed_in": "r²SCAN", "starting_structure": "a calculated one from the Alexandria database"}, "values": {"resistivity_300K_microohm_cm": 3.3, "resistivity_by_axis_300K_microohm_cm": {"a": 3.2, "c": 3.6}, "resistivity_rise_300K_percent_per_K": 0.35, "resistivity_77K_microohm_cm": 0.66, "resistivity_of_8nm_wire_along_best_of_three_axes_300K_microohm_cm": 14, "current_weighted_mean_free_path_300K_nm": 31, "drude_lifetime_300K_fs": 25, "electronic_thermal_conductivity_by_wiedemann_franz_300K_W_per_m_K": 220, "plasma_energy_eV": 7.7, "plasma_energy_by_axis_eV": {"a": 7.8, "c": 7.5}, "root_mean_square_fermi_speed_1e6_m_per_s": 1.09, "states_of_both_spins_at_fermi_level_per_eV_per_atom": 0.3, "electron_phonon_coupling_lambda": 0.18, "transport_electron_phonon_coupling": 0.17, "phonon_energy_below_which_half_of_the_transport_coupling_lies_meV": 10, "phonon_energy_below_which_half_of_the_resistivity_at_77K_lies_meV": 9.9}, "ground_state": {"method": "r²SCAN", "program": "dft", "energy_above_hull_meV_per_atom": 0, "magnetic_order": "none"}, "notes_on_the_results": {"notes": ["The values aren't for the structure given, but for the one to which it relaxes again in PBEsol without spin–orbit coupling, where its volume is 2.9% smaller and its cell's proportions change by 3%.", "In μΩ cm, the resistivity is 1207 times the transport coupling, λ_tr, over the square of the plasma energy in eV, times 0.98 for how fully 300 K excites the phonons, and times 0.96 for the rest: the current favours the states that scatter least, and the bands change within kT of the Fermi level. The rise with temperature and the value at 77 K are by Ziman's formula, which at 77 K lay 10 to 80% above the full Boltzmann equation in our tests.", "The wire is a square one along a, the best of three directions at right angles, whose walls scatter every electron diffusely. Wires in other directions may differ: in our two tests on cubic metals, they gave up to 7% more in NiAl, and about twice as much in ReO₃.", "The mean free path isn't scaled to the converged plasma energy, and its convergence with the mesh for the Fermi surface wasn't checked. With an eighth of the points on the mesh for the Fermi surface, the resistivity comes out 3% lower, and changes by up to 3% along single directions, and the wire's differs by under 1%. The full mesh's density of states is within 3% of the converged one. The phonons' own mesh wasn't refined. At q = (0, 0, 0.5), q = (0.5, 0, 0.5) and q = (0.5, 0.5, 0.5) in the reciprocal axes of the cell that is given, where a distortion would double the primitive cell, the phonons are merely interpolated, so an instability there could be missed."]}, "run_times": {"this_property": ["PBEsol single point (4 atoms, 128 k-points): 5 s on 4 vCPUs (Intel Xeon).", "PBEsol relaxation, 2 runs (4 atoms): 9 s (588 k-points, 5 steps) and 28 s (3,380 k-points, 6 steps) on 4 vCPUs (Intel Xeon).", "PBEsol+SOC DFPT electron–phonon coupling with its ground state, Boltzmann resistivity and Eliashberg equations (4 atoms, 432 k-points, 16-point q-mesh, 8,192-point fine k- and q-mesh): 42 min on 60 vCPUs (Intel Xeon).", "Together these used 42 vCPU-hours."]}}